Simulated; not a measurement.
{"material": "amorphous B₆₁Si₂₄H₁₅ at 1.886 g/cm³", "family": "covalent amorphous films", "design": {"base": "B", "second": "H", "second_percent": 15, "third": "Si", "third_percent": 24, "fourth": null, "fourth_percent": 0, "packing": 83}, "nominal_atomic_percent": {"B": 61.0, "H": 15.0, "Si": 24.0}, "method": "One cell of this glass, which learned potentials quenched from the melt and DFT then relaxed. One cell's values scatter about the glass's. Springs hindered gas molecules from forming while it was hot, and where there is Si they also hinder any O from bonding to C or H. The density is an input. So fast a quench leaves far more dangling bonds than a real film has, and the composition may really crystallise or unmix. VASP then calculated the cells in r²SCAN+rVV10 at one k-point, without spin. A cell counts as relaxed if no force is over 0.15 eV/Å. A learned potential proposes how the ions follow a strain or a field, and directions in which it slides are pinned. That can leave one cell's modulus a fifth too high. The moduli are Voigt's averages, an upper bound. Neighbours are counted within 0.4 Å of the sum of their covalent radii but not across four-membered rings, and their means are over the atoms other than hydrogen. The mean bond length averages each kind of bond's median, and leaves out bonds to hydrogen. The formation energy is from the elements' crystals and molecules, whose runs had their own cutoff and k-meshes, with no correction. The electrons' responses are plain r²SCAN's. The spectrum is of independent electrons on a finer mesh, with the empty bands raised by HSE06's shift. The index is at 633 nm, from ε∞ in a finite field, with that spectrum's dispersion. A defect's absorption can pull a cell's index below √ε∞.", "check_against_measurements": {"summary": "Against measurements on deposited films, at their measured densities, this method's mean error, and its root-mean-square error in a change, were: Young's modulus 15% high and 31% (9 cases, and 4 with no value); index 31% high and 76% (10 cases, and 7 with no value); dielectric constant κ 4% low and 23% (13 cases, and 1 with no value). Over amorphous materials of all sorts, they were 1% high and 2% for 50 bond lengths, and 1% high and 13% for 53 coordination numbers. The index did no better than predicting no change. No formation energy or thermal conductivity was compared.", "properties": {"Young's modulus": {"bar": "missed, with an error in a change of 31%, against a bar of 22% and 143% for predicting no change", "least_change_taken_as_resolved": "37%"}, "dielectric constant κ": {"bar": "missed, with an error in a change of 23%, against a bar of 15% and 40% for predicting no change", "least_change_taken_as_resolved": "27%"}, "mean bond length": {"bar": "missed, with an error in a change of 2.7% among films, against a bar of 2% and 22% for predicting no change", "least_change_taken_as_resolved": "4%"}, "mean coordination number": {"bar": "missed, with an error in a change of 13% (15% among films), against a bar of 10% and 69% for predicting no change", "least_change_taken_as_resolved": "17%"}}, "failed": {"refractive index": "an error in a change of 76%, against a bar of 3.5% and 18% for predicting no change"}}, "atoms_in_the_cell": {"B": 69, "H": 17, "Si": 27}, "density_g_per_cm3": 1.886, "youngs_modulus_gpa": 110.911, "mean_coordination": 5.406, "mean_bond_length_angstrom": 1.913, "formation_energy_ev_per_atom": 0.217, "pressure_gpa": -1.046, "bulk_modulus_gpa": 68.1, "shear_modulus_gpa": 45.139, "hse06_gap_between_levels_at_gamma_ev": 0.833, "failures": ["It gave no response to a field. Its ε∞ was very uneven or far too large, as a level in the gap can make it, and is left out."], "structure_from_the_learned_potential": {"cubic_cell_side_angstrom": 11.023, "positions_angstrom": {"B": [[1.002, 0.16, 7.221], [5.018, 8.061, 0.008], [8.921, 7.912, 7.802], [5.192, 4.348, 2.133], [2.759, 0.658, 7.384], [6.372, 5.816, 6.535], [5.714, 10.968, 0.687], [10.814, 8.36, 8.082], [2.367, 10.322, 4.858], [2.818, 7.862, 8.619], [2.161, 10.187, 8.22], [10.391, 6.9, 7.348], [8.938, 5.572, 4.974], [1.9, 0.74, 5.81], [10.604, 5.204, 7.041], [6.236, 7.577, 6.339], [2.645, 8.776, 7.197], [7.499, 6.777, 5.429], [3.486, 4.608, 1.869], [7.678, 1.321, 9.709], [8.169, 10.847, 10.39], [7.523, 2.689, 10.997], [9.057, 3.735, 10.81], [0.806, 10.329, 5.671], [7.877, 1.776, 1.588], [9.204, 4.22, 6.109], [3.224, 6.421, 2.253], [0.908, 9.392, 7.184], [9.665, 1.895, 1.93], [10.497, 2.74, 10.33], [3.929, 8.857, 9.92], [8.995, 7.016, 6.242], [3.485, 9.333, 5.755], [1.232, 8.422, 10.946], [9.433, 0.92, 9.449], [2.319, 9.242, 9.714], [10.563, 6.493, 5.669], [0.135, 1.983, 0.835], [5.81, 5.943, 2.691], [4.267, 5.319, 3.296], [3.764, 10.151, 7.306], [10.537, 0.359, 1.139], [9.823, 10.701, 10.683], [4.792, 7.08, 1.447], [7.262, 5.448, 8.068], [8.736, 0.223, 1.129], [4.538, 4.552, 0.458], [7.146, 0.869, 0.313], [1.787, 8.885, 5.696], [3.352, 5.857, 0.666], [4.818, 6.232, 10.955], [5.934, 5.488, 0.997], [5.147, 9.81, 10.548], [0.752, 9.201, 1.199], [6.144, 6.809, 8.002], [6.957, 8.346, 7.817], [10.481, 4.842, 5.283], [8.936, 6.067, 7.784], [7.893, 8.338, 6.296], [0.434, 10.412, 2.22], [1.144, 8.074, 9.287], [8.594, 3.297, 1.4], [4.573, 7.062, 3.212], [10.983, 0.93, 10.503], [3.574, 0.112, 5.84], [7.793, 6.964, 8.849], [8.795, 2.599, 9.569], [10.25, 3.425, 0.968], [8.035, 5.397, 6.494]], "H": [[8.67, 3.152, 8.53], [1.26, 2.139, 1.199], [5.536, 5.095, 6.091], [6.52, 3.294, 10.857], [0.97, 0.641, 9.958], [7.023, 4.464, 8.675], [7.049, 5.511, 0.609], [9.355, 10.561, 6.996], [3.15, 1.626, 7.969], [8.949, 4.85, 10.413], [2.625, 3.795, 1.974], [8.151, 4.059, 2.196], [7.19, 1.726, 2.562], [0.236, 3.27, 9.58], [4.452, 3.67, 10.69], [0.512, 4.713, 7.601], [5.69, 3.327, 2.464]], "Si": [[6.206, 9.841, 3.916], [0.789, 4.197, 3.944], [0.999, 7.438, 4.679], [7.094, 1.111, 5.922], [8.167, 10.057, 5.305], [10.123, 0.757, 7.542], [7.025, 9.105, 10.891], [10.998, 5.108, 1.818], [10.349, 10.341, 4.28], [4.481, 6.923, 9.135], [9.291, 6.799, 1.947], [8.577, 7.373, 10.734], [2.228, 0.022, 3.006], [2.529, 5.73, 4.079], [10.792, 8.414, 2.906], [7.65, 6.28, 3.484], [7.294, 10.109, 1.914], [4.887, 8.209, 4.899], [1.568, 6.601, 0.819], [10.132, 1.616, 3.88], [9.119, 2.257, 5.912], [6.576, 0.83, 8.161], [4.587, 0.244, 2.41], [5.098, 0.828, 4.671], [10.333, 8.784, 10.097], [5.501, 9.84, 8.424], [1.405, 1.939, 4.21]]}}, "structure_relaxed_by_dft": {"cubic_cell_side_angstrom": 11.023, "positions_angstrom": {"B": [[0.998, 0.195, 7.225], [5.047, 8.003, 10.971], [8.959, 7.962, 7.786], [5.195, 4.311, 2.098], [2.772, 0.667, 7.38], [6.399, 5.833, 6.501], [5.689, 10.909, 0.7], [10.78, 8.413, 8.103], [2.354, 10.343, 4.84], [2.802, 7.818, 8.567], [2.147, 10.202, 8.198], [10.399, 6.948, 7.321], [9.02, 5.522, 4.937], [1.915, 0.77, 5.815], [10.676, 5.266, 7.071], [6.247, 7.608, 6.334], [2.631, 8.782, 7.178], [7.486, 6.861, 5.392], [3.473, 4.579, 1.835], [7.649, 1.282, 9.752], [8.129, 10.792, 10.391], [7.526, 2.631, 0.032], [9.021, 3.704, 10.832], [0.803, 10.368, 5.672], [7.908, 1.708, 1.633], [9.256, 4.244, 6.111], [3.223, 6.431, 2.226], [0.901, 9.42, 7.165], [9.715, 1.989, 1.983], [10.486, 2.802, 10.386], [3.971, 8.816, 9.776], [9.009, 7.023, 6.217], [3.467, 9.33, 5.725], [1.242, 8.493, 10.931], [9.338, 0.825, 9.424], [2.338, 9.232, 9.669], [10.594, 6.511, 5.644], [0.099, 1.989, 0.844], [5.823, 5.888, 2.71], [4.281, 5.267, 3.268], [3.745, 10.155, 7.272], [10.446, 0.405, 1.179], [9.795, 10.703, 10.707], [4.832, 7.037, 1.431], [7.291, 5.463, 8.028], [8.692, 0.1, 1.086], [4.532, 4.502, 0.448], [7.144, 0.827, 0.362], [1.77, 8.916, 5.685], [3.339, 5.84, 0.638], [4.791, 6.226, 10.952], [5.923, 5.47, 0.977], [5.091, 9.737, 10.588], [0.758, 9.176, 1.239], [6.163, 6.816, 7.978], [6.959, 8.375, 7.815], [10.574, 4.839, 5.334], [8.957, 6.082, 7.76], [7.91, 8.372, 6.296], [0.343, 10.402, 2.271], [1.087, 8.11, 9.28], [8.584, 3.257, 1.452], [4.598, 7.06, 3.169], [10.898, 0.985, 10.475], [3.585, 0.118, 5.828], [7.824, 6.963, 8.843], [8.791, 2.55, 9.614], [10.229, 3.481, 1.008], [8.068, 5.449, 6.452]], "H": [[8.667, 3.102, 8.564], [1.242, 2.127, 1.164], [5.558, 5.116, 6.057], [6.528, 3.24, 10.909], [0.889, 0.703, 9.925], [7.098, 4.449, 8.608], [7.051, 5.463, 0.601], [9.385, 10.589, 6.875], [3.17, 1.626, 7.975], [8.868, 4.816, 10.425], [2.59, 3.792, 1.952], [8.107, 3.996, 2.258], [7.237, 1.639, 2.626], [0.218, 3.329, 9.627], [4.445, 3.653, 10.644], [0.571, 4.807, 7.676], [5.701, 3.288, 2.418]], "Si": [[6.214, 9.826, 3.946], [0.867, 4.231, 3.944], [1.009, 7.464, 4.679], [7.09, 1.18, 5.963], [8.151, 10.135, 5.342], [10.104, 0.753, 7.544], [7.0, 9.097, 10.893], [10.993, 5.142, 1.854], [10.358, 10.385, 4.281], [4.475, 6.862, 9.071], [9.267, 6.791, 1.965], [8.568, 7.341, 10.751], [2.211, 0.013, 2.971], [2.602, 5.815, 4.095], [10.772, 8.397, 2.912], [7.667, 6.206, 3.53], [7.318, 9.969, 1.963], [4.872, 8.193, 4.881], [1.571, 6.65, 0.891], [10.179, 1.709, 3.923], [9.13, 2.294, 5.964], [6.574, 0.779, 8.192], [4.572, 0.265, 2.414], [5.1, 0.875, 4.667], [10.309, 8.812, 10.165], [5.45, 9.81, 8.39], [1.461, 1.968, 4.218]]}}, "run_times": ["melt and quenches on learned NEPs in LAMMPS, and an anneal on PET-MAD-S 1.6, 6 runs (113 to 114 atoms): 7,537 to 7,847 s each on 4 vCPUs (AMD EPYC).", "r²SCAN+rVV10 relaxation in VASP, 6 runs (113 to 114 atoms): 432 to 885 s each on 16 vCPUs (AMD EPYC, Intel Xeon).", "r²SCAN response to a field in VASP, 4 runs (113 atoms): 1,053 to 2,085 s each on 16 vCPUs (AMD EPYC, Intel Xeon).", "r²SCAN+rVV10 force constants in VASP, 3 runs (113 atoms): 537 to 912 s each on 16 vCPUs (AMD EPYC).", "r²SCAN+rVV10 elastic constants in VASP, 6 runs (113 to 114 atoms): 506 to 4,805 s each on 16 vCPUs (AMD EPYC, Intel Xeon).", "HSE06 levels in VASP, 4 runs (113 atoms): 57 to 208 s each on 16 vCPUs (AMD EPYC, Intel Xeon).", "r²SCAN optical spectrum in VASP, 4 runs (113 atoms): 275 to 368 s each on 16 vCPUs (AMD EPYC).", "r²SCAN response to a field in VASP (again, by damped steps, as the Born charges had missed their sum rule) (113 atoms): 1,843 s on 16 vCPUs (Intel Xeon).", "r²SCAN+rVV10 force constants in VASP, with no result: 218 s on 16 vCPUs (Intel Xeon).", "r²SCAN response to a field in VASP (again, by damped steps, as the Born charges had missed their sum rule), with no result: 6,126 s on 16 vCPUs (AMD EPYC)."]}